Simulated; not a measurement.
{"formula": "Sr3Pd2Pt2Ga4", "space_group": "P-3m1", "property": "relaxed structure and formation energy", "method": {"name": "r²SCAN", "program": "our DFT code", "known_error": "On alloys and other crystals with few anions or none in our tests, it missed measured formation enthalpies by 0.05 eV per atom and volumes by 1.5% on average. Its competing phases and elements may have used any of our builds. Put on one zero, their energies agreed within 0.13 meV per atom in nine of ten, but about one magnetic run in fifty ended in another state."}, "notes": ["The values with spin–orbit coupling rest on a further run, with no atom moved. All the others leave it out. In our tests on six compounds, our DFT code and VASP differed by 0.01 eV per atom on average in the coupling's effect on the formation energy.", "The hull is built from a list of measured and predicted phases of these elements, in the same method. Most of those were relaxed by a learned potential and then loosely by DFT, which in a few left the potential's cell as it was.", "In our tests the cohesive energies of 22 transition metals missed by 0.4 eV per atom on average, and a compound carries its elements' errors in proportion.", "The states at the Fermi level are averaged over about 0.1 eV.", "A label such as Sr1 counts that element's sites, in the structure's order.", "The formation energy is relative to fcc Sr (ferromagnetic in r²SCAN, unlike the real metal; the moments lower that metal by about 8 meV per Sr atom), fcc Pd (ferromagnetic in r²SCAN, unlike the real metal; the moments lower that metal by about 10 meV per Pd atom), fcc Pt and α-Ga.", "Our list of phases has no other structure of this formula, so none was compared."], "values": {"formation_energy_eV_per_atom": -0.734, "energy_above_hull_meV_per_atom": 118, "cohesive_energy_eV_per_atom": 4.03, "band_gap_eV": 0.0, "states_at_fermi_level_per_eV_per_atom": 0.51, "unenhanced_sommerfeld_coefficient_mJ_per_K2_per_mol_of_atoms": 1.2, "density_g_per_cm3": 7.36, "volume_Å3_per_atom": 23.46, "magnetic_order": "none", "formation_energy_with_spin_orbit_eV_per_atom": -0.718, "band_gap_with_spin_orbit_eV": 0.0, "states_at_fermi_level_with_spin_orbit_per_eV_per_atom": 0.51, "dimensions_of_bonding": 3, "is_polar": false, "nearest_neighbours_Å": {"Pd–Ga": 2.49, "Pt–Ga": 2.49, "Sr–Pd": 3.28, "Sr–Pt": 3.34}, "neighbours": {"Sr1": "6 Pt at 3.34 Å and 6 Ga at 3.37 Å", "Sr2": "3 Pd at 3.28 Å, 6 Ga (3 at 3.34 and 3 at 3.46 Å) and 3 Pt at 3.37 Å", "Pd": "4 Ga (1 at 2.49 and 3 at 2.50 Å) and 3 Sr at 3.28 Å", "Pt": "3 Ga at 2.49 Å and 6 Sr (3 at 3.34 and 3 at 3.37 Å)", "Ga1": "3 Pt at 2.49 Å and 6 Sr (3 at 3.34 and 3 at 3.37 Å)", "Ga2": "4 Pd (1 at 2.49 and 3 at 2.50 Å), 3 Ga at 3.34 Å and 3 Sr at 3.46 Å"}, "shortest_distances_of_other_pairs_Å": {"Pd–Pd": 3.72}, "lowest_mixture_of_other_formulas": [{"formula": "SrPtGa", "space_group": "P2_13", "share_of_atoms": 0.545, "formation_energy_eV_per_atom": -0.92, "structure_is_from": "Alexandria"}, {"formula": "SrPd3Ga2", "space_group": "P6/mmm", "share_of_atoms": 0.364, "formation_energy_eV_per_atom": -0.812, "structure_is_from": "OQMD"}, {"formula": "SrGa2", "space_group": "P6/mmm", "share_of_atoms": 0.091, "formation_energy_eV_per_atom": -0.602, "structure_is_from": "the Materials Project"}], "energy_above_that_mixture_meV_per_atom": 118}, "structure": {"cell": {"a": 4.313, "c": 16.024}, "sites": [["Sr", "1a", 0, 0, 0], ["Sr", "2c", 0, 0, 0.2804], ["Pd", "2d", "1/3", "2/3", 0.4137], ["Pt", "2d", "1/3", "2/3", 0.8609], ["Ga", "2d", "1/3", "2/3", 0.1413], ["Ga", "2d", "1/3", "2/3", 0.5693]], "relaxed_in": "r²SCAN", "before_relaxation": {"source": "a calculated one from the Alexandria database", "space_group": "P-3m1", "cell": {"a": 4.38, "c": 15.795}, "sites": [["Sr", "1a", 0, 0, 0], ["Sr", "2c", 0, 0, 0.2805], ["Pd", "2d", "1/3", "2/3", 0.407], ["Pt", "2d", "1/3", "2/3", 0.8611], ["Ga", "2d", "1/3", "2/3", 0.1423], ["Ga", "2d", "1/3", "2/3", 0.567]]}}, "notes_on_the_results": {"notes": ["DFT reaches this structure both by itself and after a learned potential has taken the relaxation's first steps. No distortion of lower symmetry was looked for, except any that an order of spins or orbitals brings, so the crystal may be unstable against one.", "No lower state came from starting with parallel spins."]}, "run_times": {"relaxation_and_ground_state": ["The learned potential PET-MAD, first guess at the structure, which DFT may not use (11 atoms): 13 s on 4 vCPUs (AMD EPYC).", "Our DFT code, r²SCAN single point, 6 runs (11 atoms): from 10 s (192 k-points, light settings) to 24 s (441 k-points) on 4 vCPUs (AMD EPYC), summing to 1.7 min.", "Our DFT code, r²SCAN relaxation (11 atoms, 225 k-points, 9 steps): 15 s on 16 vCPUs (AMD EPYC).", "Our DFT code, r²SCAN relaxation (11 atoms, 72 k-points, 6 steps): 22 s on 4 vCPUs (AMD EPYC).", "Our DFT code, r²SCAN single point with band energies (11 atoms, 225 k-points, bands at 111 k-points): 14 s on 16 vCPUs (AMD EPYC).", "Our DFT code, r²SCAN single point with density of states (11 atoms, 98 k-points, 784-point k-mesh for the density of states): 9 s on 16 vCPUs (AMD EPYC).", "Our DFT code, r²SCAN+SOC single point with density of states (11 atoms, 98 k-points, 784-point k-mesh for the density of states): 25 s on 16 vCPUs (AMD EPYC).", "Together these used 26 vCPU-minutes."]}}